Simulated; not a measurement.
{"subject": "2H-WSe₂ with Sb on 2.08% of the Se sites (6.7×10²⁰ cm⁻³)", "series": ["Dopants on 2.08% of the Se sites of 2H-WSe₂ (6.7×10²⁰ cm⁻³)", "Sb on Se in 2H-WSe₂"], "host": {"name": "2H-WSe₂", "space_group": "P6_3/mmc", "conventional_vectors_ang": {"a": [3.3, 0.0, 0.0], "b": [-1.65, 2.858, 0.0], "c": [0.0, 0.0, 13.151]}, "about": "Its lattice was relaxed beforehand in our DFT code, with r²SCAN+rVV10. It's the bulk layered crystal, and not a monolayer. Where the cell has several layers, only one holds a dopant.", "conduction_edge_at": "0.54 of the way from Γ to K", "valence_edge_at": "Γ"}, "cell": {"about": "One neutral dopant in a periodic cell with the undoped lattice, so the dopants form an ordered array, all of them substitutional, with no pairs, clusters or compensating defects. It doesn't show whether so much can be dissolved, or how much of it would be active in a real sample. In particular, one neutral dopant can't form a negative DX centre by taking another's electron.", "formula": "W24Se47Sb", "nearest_dopants_apart_ang": 11.4, "vectors_ang": [[-9.9, -5.716, 0.0], [-9.9, 5.716, 0.0], [0.0, 0.0, -13.151]]}, "structure": {"method": "r²SCAN+rVV10 in VASP 6.6.1 (our patched build), on a k-mesh of 3×3×3, through Γ, with our own optimiser. PBEsol first relaxed 6 starts with no symmetry in a cell of 72 atoms: the dopant on its site, with its neighbours moved out or in, with a bond broken in either of two ways, and shaken. r²SCAN+rVV10 then relaxed the lowest few there, each with the symmetry that it nearly had, and the best once more with no symmetry and a bond stretched. A form with less symmetry is taken only if it's lower by about 0.03 eV. In r²SCAN+rVV10, a dopant whose valence differs from the replaced atom's began with a moment, and unless one is given lost it, or was lower without it. A hybrid's own relaxation, which wasn't run, might trap a carrier that this leaves free.", "site": "Se site, beside 3 W", "point_group": "3m", "keeps_the_site's_symmetry": true, "dopant's_move_ang": 0.27, "bonds_ang": ["W 2.737", "W 2.737", "W 2.737"], "the_replaced_atom's_bonds_ang": ["W 2.533", "W 2.533", "W 2.533"], "atoms_near_the_dopant_ang": ["Sb 0.000 0.000 0.000", "W -1.663 -0.960 1.951", "W 0.000 1.920 1.951", "W 1.663 -0.960 1.951", "Se -3.305 0.000 0.284", "Se 1.652 -2.863 0.284", "Se -1.652 -2.863 0.284", "Se 1.653 2.862 0.284", "Se -1.653 2.862 0.284", "Se 3.305 0.000 0.284", "Se -1.654 -0.955 -2.978", "Se 0.000 1.910 -2.978", "Se 1.654 -0.955 -2.978", "Se 0.000 0.000 3.586"]}, "lattice_strain": {"method": "r²SCAN+rVV10 in VASP 6.6.1 (our patched build): the doped cell's stress, less the undoped cell's and corrected for the plane waves' cutoff and the forces left on its atoms, over the host's stiffness. This is the strain that would free the cell, to first order, averaged over the dopant's orientations. It includes the free carriers' own effect. The bands below are at the undoped lattice, and the gap's further change is the undoped host's under this strain, in r²SCAN+rVV10.", "known_error": "Against measured lattices, for 17 dopants in Si, Ge, diamond, GaAs, GaSb and two oxides, the median error in the strain over the dopants' density was 0.25 Å³, or 9%, with every sign right, which passed our check. In those oxides, Nb's in SrTiO₃ was 1% too large, and Sn's in In₂O₃ 37% too small. It has no layered host. ", "mean_linear_strain_percent": 0.093, "by_axis_percent": {"across c": 0.205, "along c": -0.129}, "linear_strain_over_the_dopants'_density_ang3": 1.39, "gap's_further_change_eV": -0.008}, "bands": {"method": "Each method is a self-consistent run in VASP 6.6.1 (our patched build) on the structure above, with a Gaussian smearing of 0.08 eV and no spin–orbit coupling. Our own script unfolds its orbitals by projecting them on the host's Bloch states. A doped cell's band edge is where most of the weight of the host's edge state has gone, so the dopant's own states may lie in the gap beyond it. Where the dopant splits degenerate states, an edge or valley is the mean of those that fold onto one k-point of the cell. Changes are from the same cell with no dopant, and an edge's own shift is against the mean potential at the cores of the host's atoms beyond the dopant's neighbours. A share on an atom is that of the weight within all the atoms' spheres. Carriers count as free where over half of their orbital (or 35%, if that gives a whole number of them) lies on the host's few states nearest the edge, or nearly all on its nearest dozen, and the edge itself holds some. Two filled orbitals that share one such state evenly count as one. The plane waves reach 330 eV, with the PAW files Sb_GW, Se_GW and W_sv. The undoped host's Fermi surface for that many carriers comes from fine k-meshes of its primitive cell, in the same method, at 0 K, and gives the rigid bands' values. The unfolded band's shift and slope at 4 pairs of k-points then give the values with the dopant, and those with the same carriers in a uniform background in its place. Those points lie away from the array's Bragg planes, on HSE06's surface for the nearest of 0.5, 1, 2 or 3 carriers in the cell. An ordered array also slows an orbital just by mixing in the host's states that it folds nearby, as a random alloy wouldn't. So the slope is divided by that which the same mixture of up to 14 of the nearest would have in the rigid bands. The Fermi level and the edges keep the array's repulsion between those states, except among nearly level ones, whose mean is taken. The optical mass is ne²/ε₀ωp², with ωp unscreened, so a measured plasma edge lies lower by about √ε∞. It has no enhancement by phonons. None of these functionals has the carriers' dynamical screening, which narrows a real doped crystal's gap, and only the hybrid has part of their exchange.", "known_error": "The masses missed our check against measured plasma energies: for 10 pairs of host and dopant, HSE06's median error was 32%, and the meta-GGAs' 19 to 34%. In HSE06, Mo in In₂O₃ got no mass, and counts as a miss. P in Ge was within 1%, Sn in In₂O₃ about 10% too light, C in GaAs 45% too heavy, and Nb in SrTiO₃ 65% too light. Two labs' masses for Al in ZnO themselves differ by a factor of 1.8. The rise of the absorption edge, or of the Fermi level over the valence edge, missed our check: for 10 donors in oxides and GaN, HSE06's was always above the measured one, by a median of 0.24 eV, or 82%, and the meta-GGAs' by 0.23 to 0.29 eV. It had the right order in 39 of the 41 pairs of one lab's samples that differ by over 0.05 eV. The gap's narrowing by carriers missed our check: for Si in β-Ga₂O₃ and Zn in GaAs, HSE06 gave only about 12% of that inferred from measurements, and the meta-GGAs about 5%. In our tests on F in ZnO and Al in Si, a cutoff of 620 eV with finer grids moved the meta-GGAs' change of gap, Fermi level and mass by at most 1%. For Al in 54 atoms of Si, a finer k-mesh moved HSE06's by 3%, 1% and under 1%. The array's shape matters. For 147 dopants in two shapes of cell, scaled to one concentration, r²SCAN's change of gap differed by a median of 0.012 eV (28% of it), and for one in ten by over 0.04 eV, or more than its own size. Between two shapes of cell, for 120 donors and acceptors in r²SCAN, the dopant's effect on the Fermi level differed by a median of 0.006 eV (2% of its depth), and for one in ten by over 0.04 eV (9%). Its effect on the mass differed by under 4% of the mass for nine in ten. ", "HSE06, a screened hybrid": {"k_mesh": "2×2×2, shifted off Γ", "spin": "It was run without spin.", "outcome": "Each dopant gives 1 free hole to the host's valence band, or 6.7×10²⁰ cm⁻³.", "undoped_gap_eV": 1.497, "gap_change_eV": -0.082, "conduction_edge": {"shift_eV": 0.019, "weight_kept_percent": 99, "on_the_dopant_percent": 0.6}, "valence_edge": {"shift_eV": 0.101, "weight_kept_percent": 97, "on_the_dopant_percent": 3.2}, "next_valleys": [{"band": "conduction", "at": "0.25 of the way from K to H", "from_the_edge_when_undoped_eV": 0.256, "change_eV": 0.018}, {"band": "valence", "at": "K", "from_the_edge_when_undoped_eV": 0.19, "change_eV": -0.067}], "free_holes": {"with_the_dopant": {"fermi_level_below_the_valence_edge_eV": 0.256, "fermi_level_below_the_conduction_edge_eV": 1.67, "optical_mass_in_electron_masses": 0.816, "unscreened_plasma_energy_eV": 1.07}, "undoped_in_a_uniform_background": {"gap_change_eV": -0.03, "fermi_level_below_the_valence_edge_eV": 0.31, "optical_mass_in_electron_masses": 0.733, "unscreened_plasma_energy_eV": 1.12}, "undoped_with_rigid_bands": {"fermi_level_below_the_valence_edge_eV": 0.295, "optical_mass_in_electron_masses": 0.754, "optical_mass_by_axis": {"across c": 0.662, "along c": 1.04}, "unscreened_plasma_energy_eV": 1.11, "states_at_the_fermi_level_per_eV_cm3": 5.2e+21}}, "band_at_the_fermi_surface": {"slope_over_the_undoped_band's": 0.92, "at_each_pair_of_k_points": [0.91, 0.9, 0.94, 0.93], "with_only_the_seven_nearest_put_down_to_the_array": 0.9, "with_the_array's_own_slowing": 0.87, "weight_kept_percent": 76, "on_the_dopant_percent": 7.2, "mostly_in_its_shell": "p", "on_the_replaced_atom_when_undoped_percent": 0.5}}, "r²SCAN, a meta-GGA": {"k_mesh": "5×5×5, through Γ", "spin": "It was started with a moment, and lost it.", "outcome": "Each dopant gives 1 free hole to the host's valence band, or 6.7×10²⁰ cm⁻³.", "undoped_gap_eV": 1.136, "gap_change_eV": -0.041, "conduction_edge": {"shift_eV": 0.019, "weight_kept_percent": 98, "on_the_dopant_percent": 0.5}, "valence_edge": {"shift_eV": 0.06, "weight_kept_percent": 97, "on_the_dopant_percent": 3.0}, "next_valleys": [{"band": "conduction", "at": "0.25 of the way from K to H", "from_the_edge_when_undoped_eV": 0.255, "change_eV": 0.018}, {"band": "valence", "at": "K", "from_the_edge_when_undoped_eV": 0.225, "change_eV": -0.091}], "free_holes": {"with_the_dopant": {"fermi_level_below_the_valence_edge_eV": 0.24, "fermi_level_below_the_conduction_edge_eV": 1.335, "optical_mass_in_electron_masses": 0.925, "unscreened_plasma_energy_eV": 1.0}, "undoped_in_a_uniform_background": {"gap_change_eV": 0.008, "fermi_level_below_the_valence_edge_eV": 0.293, "optical_mass_in_electron_masses": 0.832, "unscreened_plasma_energy_eV": 1.06}, "undoped_with_rigid_bands": {"fermi_level_below_the_valence_edge_eV": 0.294, "optical_mass_in_electron_masses": 0.83, "optical_mass_by_axis": {"across c": 0.752}, "unscreened_plasma_energy_eV": 1.06, "states_at_the_fermi_level_per_eV_cm3": 5.3e+21}, "rigid_bands'_change_with_spin_orbit_coupling": {"fermi_level's_depth_eV": -0.056, "optical_mass_percent": -10}}, "band_at_the_fermi_surface": {"slope_over_the_undoped_band's": 0.9, "at_each_pair_of_k_points": [0.87, 0.87, 0.91, 0.91], "with_only_the_seven_nearest_put_down_to_the_array": 0.87, "with_the_array's_own_slowing": 0.85, "weight_kept_percent": 75, "on_the_dopant_percent": 7.1, "mostly_in_its_shell": "p", "on_the_replaced_atom_when_undoped_percent": 0.5}}, "TASK, a meta-GGA made for band gaps": {"k_mesh": "5×5×5, through Γ", "spin": "It was started with a moment, and lost it.", "outcome": "Each dopant gives 1 free hole to the host's valence band, or 6.7×10²⁰ cm⁻³.", "undoped_gap_eV": 1.395, "gap_change_eV": -0.052, "conduction_edge": {"shift_eV": 0.016, "weight_kept_percent": 98, "on_the_dopant_percent": 0.4}, "valence_edge": {"shift_eV": 0.067, "weight_kept_percent": 97, "on_the_dopant_percent": 2.7}, "next_valleys": [{"band": "conduction", "at": "0.25 of the way from K to H", "from_the_edge_when_undoped_eV": 0.096, "change_eV": 0.026}, {"band": "valence", "at": "K", "from_the_edge_when_undoped_eV": 0.222, "change_eV": -0.097}], "free_holes": {"with_the_dopant": {"fermi_level_below_the_conduction_edge_eV": 1.587, "optical_mass_in_electron_masses": 0.877, "unscreened_plasma_energy_eV": 1.03}, "undoped_in_a_uniform_background": {"gap_change_eV": 0.004, "fermi_level_below_the_valence_edge_eV": 0.3, "optical_mass_in_electron_masses": 0.79, "unscreened_plasma_energy_eV": 1.08}, "undoped_with_rigid_bands": {"fermi_level_below_the_valence_edge_eV": 0.3, "optical_mass_in_electron_masses": 0.789, "optical_mass_by_axis": {"across c": 0.706, "along c": 1.04}, "unscreened_plasma_energy_eV": 1.08, "states_at_the_fermi_level_per_eV_cm3": 5.3e+21}}, "band_at_the_fermi_surface": {"slope_over_the_undoped_band's": 0.9, "at_each_pair_of_k_points": [0.87, 0.88, 0.92, 0.91], "with_only_the_seven_nearest_put_down_to_the_array": 0.88, "with_the_array's_own_slowing": 0.85, "weight_kept_percent": 75, "on_the_dopant_percent": 6.5, "mostly_in_its_shell": "p", "on_the_replaced_atom_when_undoped_percent": 0.5}}, "LAK, a meta-GGA made for gaps and bonding": {"k_mesh": "5×5×5, through Γ", "spin": "It was started with a moment, and lost it.", "outcome": "Each dopant gives 1 free hole to the host's valence band, or 6.7×10²⁰ cm⁻³.", "undoped_gap_eV": 1.201, "gap_change_eV": -0.05, "conduction_edge": {"shift_eV": 0.02, "weight_kept_percent": 98, "on_the_dopant_percent": 0.5}, "valence_edge": {"shift_eV": 0.07, "weight_kept_percent": 96, "on_the_dopant_percent": 3.2}, "next_valleys": [{"band": "conduction", "at": "0.25 of the way from K to H", "from_the_edge_when_undoped_eV": 0.262, "change_eV": 0.02}, {"band": "valence", "at": "K", "from_the_edge_when_undoped_eV": 0.222, "change_eV": -0.084}], "free_holes": {"with_the_dopant": {"fermi_level_below_the_valence_edge_eV": 0.249, "fermi_level_below_the_conduction_edge_eV": 1.4, "optical_mass_in_electron_masses": 0.884, "unscreened_plasma_energy_eV": 1.02}, "undoped_in_a_uniform_background": {"gap_change_eV": 0.001, "fermi_level_below_the_valence_edge_eV": 0.302, "optical_mass_in_electron_masses": 0.801, "unscreened_plasma_energy_eV": 1.08}, "undoped_with_rigid_bands": {"fermi_level_below_the_valence_edge_eV": 0.3, "optical_mass_in_electron_masses": 0.801, "optical_mass_by_axis": {"across c": 0.728, "along c": 1.0}, "unscreened_plasma_energy_eV": 1.08, "states_at_the_fermi_level_per_eV_cm3": 5.2e+21}}, "band_at_the_fermi_surface": {"slope_over_the_undoped_band's": 0.91, "at_each_pair_of_k_points": [0.88, 0.89, 0.92, 0.92], "with_only_the_seven_nearest_put_down_to_the_array": 0.89, "with_the_array's_own_slowing": 0.86, "weight_kept_percent": 77, "on_the_dopant_percent": 6.9, "mostly_in_its_shell": "p", "on_the_replaced_atom_when_undoped_percent": 0.5}}}, "run_times": ["PBEsol relaxation of a doped cell in VASP, 6 runs (72 atoms): 384 to 1,155 s each on 8 vCPUs (AMD EPYC, Intel Xeon).", "r²SCAN+rVV10 relaxation of a doped cell in VASP, 3 runs (72 atoms): 768 to 4,915 s each on 32 vCPUs (AMD EPYC, Intel Xeon).", "r²SCAN bands of the doped cell in VASP, 2 runs (72 atoms): 1,301 to 1,779 s each on 32 vCPUs (AMD EPYC).", "r²SCAN+rVV10 stress of the doped cell in VASP (72 atoms): 3,489 s on 32 vCPUs (Intel Xeon).", "r²SCAN+rVV10 stress of the undoped cell in VASP (72 atoms): 1,386 s on 32 vCPUs (AMD EPYC).", "r²SCAN bands of the undoped cell in VASP (72 atoms): 1,111 s on 32 vCPUs (Intel Xeon).", "r²SCAN bands of the undoped cell with carriers in a uniform background in VASP (72 atoms): 1,210 s on 32 vCPUs (AMD EPYC).", "TASK bands of the doped cell in VASP (72 atoms): 3,065 s on 32 vCPUs (AMD EPYC).", "TASK bands of the undoped cell in VASP (72 atoms): 969 s on 32 vCPUs (AMD EPYC).", "TASK bands of the undoped cell with carriers in a uniform background in VASP (72 atoms): 1,199 s on 32 vCPUs (AMD EPYC).", "LAK bands of the doped cell in VASP (72 atoms): 2,548 s on 32 vCPUs (AMD EPYC).", "LAK bands of the undoped cell in VASP (72 atoms): 1,109 s on 32 vCPUs (AMD EPYC).", "LAK bands of the undoped cell with carriers in a uniform background in VASP (72 atoms): 883 s on 32 vCPUs (AMD EPYC).", "HSE06 bands of the doped cell in VASP (72 atoms): 9,126 s on 32 vCPUs (AMD EPYC).", "HSE06 bands of the undoped cell in VASP (72 atoms): 11,170 s on 32 vCPUs (AMD EPYC).", "HSE06 bands of the undoped cell with carriers in a uniform background in VASP (72 atoms): 10,249 s on 32 vCPUs (AMD EPYC)."]}